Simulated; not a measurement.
{"formula": "TaMoGaC", "space_group": "P-6m2", "property": "Bader charges", "method": {"name": "r²SCAN, with Bader's analysis of the density", "program": "our DFT code", "known_error": "In our tests on over 100 crystals, our DFT code's and VASP's mean charges of an element differed by 0.01 e in the median, and by about 0.3 e at most, in perchlorates, where our DFT code's match a calculation with all the electrons."}, "notes": ["Sites are numbered by element in the order of the structure's list, and are given only where an element's atoms differ by 0.05 e or more.", "A Bader charge is not an oxidation state: in a salt it's usually smaller, and in an alloy it also counts how the atoms share the space.", "Our own script averages the atoms' charges, and gives any maximum of the density on a bond between two like atoms of a non-metal or metalloid to those atoms.", "Electrons between the atoms, as in an electride, count as an atom's unless the density has a maximum there.", "The values leave out spin–orbit coupling."], "structure": {"cell": {"a": 3.111, "c": 13.142}, "sites": [["Ta", "2g", 0, 0, 0.3367], ["Mo", "2h", "1/3", "2/3", 0.1593], ["Ga", "1a", 0, 0, 0], ["Ga", "1d", "1/3", "2/3", 0.5], ["C", "2i", "2/3", "1/3", 0.244]], "relaxed_in": "r²SCAN", "starting_structure": "a calculated one from the Open Quantum Materials Database"}, "values": {"mean_charges_e": {"Ta": 1.36, "Mo": 0.88, "Ga": -0.49, "C": -1.75}, "charges_of_unlike_sites_e": {"Ga1": -0.3, "Ga2": -0.68}, "mean_basin_volumes_Å3": {"Ta": 13.6, "Mo": 13.9, "Ga": 17.6, "C": 10.0}}, "ground_state": {"method": "r²SCAN", "program": "our DFT code", "energy_above_hull_meV_per_atom": 89, "magnetic_order": "none"}, "run_times": {"this_property": ["Our DFT code, r²SCAN single point with Bader charges (8 atoms, 1,024 k-points): 52 s on 4 vCPUs (Intel Xeon)."]}}